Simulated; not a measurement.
{"formula": "MgRhPt2", "space_group": "P4/mmm", "property": "orbital make-up of the electronic states", "method": {"name": "r²SCAN, with Löwdin's projections of the states", "program": "our DFT code", "known_error": "In our tests on 61 crystals, our DFT code and VASP agreed within 0.05 eV on a centre and 1 point on a share nine times in ten, but another choice of orbitals often changes a share by 10 to 60% of itself, and typically moves a centre by 0.1 eV, or by 0.3 for an early metal's d and 0.7 for a metal's p."}, "notes": ["Our DFT code projects the states on free atoms' orbitals, made orthogonal by Löwdin's method, and our own script averages over energy, so counts and shares are approximate.", "A shell's centre is the mean energy of the middle 80% of its filled states, over all its element's atoms, and its marks are the means around their 10% and 90% points. Its count includes its share of the bonds, so a formally empty shell has one too.", "Energies are from the Fermi level, and states are counted down to −12 eV. A shell may have gaps between its marks, so its centre is a mean and needn't be a level. Weight in a distant band can pull a mark far out, and the centre too.", "Densities of states are of both spins, and are converged to about 5%, except beside narrow peaks and in dips. Those at the Fermi level are averaged over about 0.1 eV, so beside a steep edge they take in its tail.", "The rest of the states lies in shells that aren't named, such as most elements' outer s, or in no orbital, as between the atoms. Most metals' empty p shells aren't projected on, so their neighbours' counts and shares take in part of that weight.", "These states are calculated without spin–orbit coupling, which would split Pt 5d."], "values": {"filled_shells": {"Rh 4d": {"electrons_per_atom": 8.5, "centre_eV": -2.31, "lower_mark_eV": -5.1, "upper_mark_eV": -0.7}, "Pt 5d": {"electrons_per_atom": 9.0, "centre_eV": -3.54, "lower_mark_eV": -5.5, "upper_mark_eV": -1.2}}, "states_at_the_fermi_level_per_eV_per_atom": 0.67, "mean_states_per_eV_per_atom_in_ranges_from_the_fermi_level": {"−1.5 to 0 eV": 1.15, "−0.3 to 0 eV": 0.59, "0 to 0.3 eV": 0.92, "0 to 1.5 eV": 0.49}, "shares_at_the_fermi_level_percent": {"Pt 5d": 41, "Rh 4d": 35, "the rest": 25}, "states_at_the_fermi_level_per_eV_per_atom_of_its_element": {"Rh 4d": 0.93, "Pt 5d": 0.55}}, "structure": {"cell": {"a": 3.886, "c": 3.931}, "sites": [["Mg", "1a", 0, 0, 0], ["Rh", "1c", 0.5, 0.5, 0], ["Pt", "2e", 0, 0.5, 0.5]], "relaxed_in": "r²SCAN", "starting_structure": "a calculated one from the Alexandria database"}, "ground_state": {"method": "r²SCAN", "program": "our DFT code", "energy_above_hull_meV_per_atom": 27, "magnetic_order": "none"}, "notes_on_the_results": {"notes": ["Within 1.5 eV of the Fermi level the density of states, per eV and atom and averaged over about 0.1 eV, is highest (1.94) at −1.35 eV. Within 1.5 eV of the Fermi level it is lowest (0.11) at the upper end of that range."]}, "run_times": {"this_property": ["Our DFT code, r²SCAN single point with density of states (4 atoms, 9×9×9 k-mesh, 17×17×17 k-mesh for the density of states): 24 s on 4 vCPUs (Intel Xeon)."]}}